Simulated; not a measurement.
{"formula": "Fe7Sb10O18Br8", "space_group": "P-1", "property": "magnetic ground state among collinear orders", "method": {"name": "r²SCAN+U+rVV10 (U = 2.5 eV on Fe)", "program": "dft", "known_error": "On oxides and halides with a U in our tests, it told rightly whether a magnet has a net moment or is an antiferromagnet in 158 of 184, missed measured ordered moments by 0.3 μB on average, and gave an order to 10 of 11 that really have none. Its competing phases and elements may have used any of our builds. Put on one zero, their energies agreed within 0.13 meV per atom in nine of ten, but about one magnetic run in fifty ended in another state."}, "notes": ["The moments are spins alone, and a site's is that within a sphere whose radius is about 0.4 of its atom's shortest bond.", "A label such as Fe1 counts that element's sites, in the structure's order.", "The values with spin–orbit coupling rest on a further run, with no atom moved and the spins started along c. All the others leave it out.", "In our tests on oxides, the gap in r²SCAN with a U missed measured ones by 0.5 eV on average, and was about as often too wide as too narrow."], "caution": "Some of these results are doubtful; see the notes after them.", "values": {"magnetic_order": "ferrimagnetic", "kind_of_order_is_decided_in_this_method": false, "net_moment_μB_per_formula_unit": 12.0, "magnetisation_T": 0.17, "site_moments_μB": {"Fe1": 3.26, "Fe2": -3.37, "Fe3": 3.39, "Fe4": 3.43, "O1": -0.05, "O2": 0.04, "O4": 0.03, "O5": 0.03, "O7": 0.09, "O8": 0.03, "Br2": 0.03, "Br3": 0.05, "Br4": 0.04}, "with_spin_orbit": {"sizes_of_spin_moments_μB": {"Fe": {"from": 3.26, "to": 3.43}}, "net_spin_moment_μB_per_formula_unit": 12.0}, "without_it_on_the_same_k_points": {"sizes_of_spin_moments_μB": {"Fe": {"from": 3.26, "to": 3.43}}, "net_spin_moment_μB_per_formula_unit": 12.0}, "list_of_orders": [{"order": "spins opposed in none of the Fe3–Fe3 pairs at 3.13 Å, none of the Fe3–Fe4 pairs at 3.23 Å, none of the Fe2–Fe2 pairs at 3.25 Å, all of the Fe2–Fe3 pairs at 3.37 Å and none of the Fe2–Fe4 pairs at 7.16 Å", "energy_meV_per_magnetic_atom": -3.2}, {"order": "the ground state's order (spins opposed in none of the Fe3–Fe3 pairs at 3.13 Å, none of the Fe3–Fe4 pairs at 3.23 Å, none of the Fe2–Fe2 pairs at 3.25 Å, all of the Fe2–Fe3 pairs at 3.37 Å and all of the Fe2–Fe4 pairs at 7.16 Å)", "energy_meV_per_magnetic_atom": -3.0}, {"order": "spins opposed in none of the Fe3–Fe3 pairs at 3.13 Å, none of the Fe3–Fe4 pairs at 3.23 Å, all of the Fe2–Fe2 pairs at 3.25 Å, all of the Fe2–Fe3 pairs at 3.37 Å and all of the Fe2–Fe4 pairs at 7.16 Å", "energy_meV_per_magnetic_atom": -3.0}, {"order": "spins opposed in all of the Fe3–Fe3 pairs at 3.13 Å, all of the Fe3–Fe4 pairs at 3.23 Å, none of the Fe2–Fe2 pairs at 3.25 Å, none of the Fe2–Fe3 pairs at 3.37 Å and all of the Fe2–Fe4 pairs at 7.16 Å", "energy_meV_per_magnetic_atom": -2.7}, {"order": "parallel spins", "energy_meV_per_magnetic_atom": 0}]}, "structure": {"cell": {"a": 9.975, "b": 9.978, "c": 10.125, "alpha": 72.12, "beta": 64.1, "gamma": 64.5}, "sites": [["Fe", "1a", 0, 0, 0], ["Fe", "2i", 0.0194, 0.6391, 0.8676], ["Fe", "2i", 0.3403, 0.4691, 0.591], ["Fe", "2i", 0.3539, 0.7331, 0.7002], ["Sb", "2i", 0.0197, 0.328, 0.7671], ["Sb", "2i", 0.3119, 0.792, 0.3458], ["Sb", "2i", 0.3232, 0.4282, 0.9693], ["Sb", "2i", 0.33, 0.1354, 0.8687], ["Sb", "2i", 0.3327, 0.0875, 0.4798], ["O", "2i", 0.0645, 0.5476, 0.0761], ["O", "2i", 0.0985, 0.1491, 0.9064], ["O", "2i", 0.2156, 0.2763, 0.0207], ["O", "2i", 0.2555, 0.3004, 0.7071], ["O", "2i", 0.2608, 0.5607, 0.7954], ["O", "2i", 0.3746, 0.9567, 0.3477], ["O", "2i", 0.4051, 0.6555, 0.4963], ["O", "2i", 0.4382, 0.9123, 0.6116], ["O", "2i", 0.478, 0.2658, 0.816], ["Br", "2i", 0.02, 0.6461, 0.6069], ["Br", "2i", 0.0669, 0.9368, 0.7163], ["Br", "2i", 0.2808, 0.7774, 0.9884], ["Br", "2i", 0.3581, 0.4454, 0.3172]], "relaxed_in": "r²SCAN+U+rVV10 (U = 2.5 eV on Fe)", "starting_structure": "a measured one from the Crystallography Open Database"}, "ground_state": {"method": "r²SCAN+U+rVV10", "program": "dft", "energy_above_hull_meV_per_atom": 0}, "notes_on_the_results": {"notes": ["By their coarse meshes of k-points, the list's energies can be several meV off.", "The magnetic order is undecided, since the lowest states are too close to rank with confidence. One of them has opposed spins and no net moment, and the values are for another. Spins are parallel out to 3.24 Å, and opposed in all of the Fe2–Fe3 pairs at 3.37 Å and in all of the Fe2–Fe4 pairs at 3.42 Å.", "No state is clearly lower than this one, of those found from 46 collinear starts. The list's distances and energies, per Fe, are from rougher runs with fewer k-points, on the structure relaxed from parallel spins. With the two compared states relaxed and with the full k-points, this state lies 3.2 meV per Fe below parallel spins. The list leaves out further states, from −3.0 up.", "The electrons with a U may settle in several states, and this is the lowest that a search found in this cell."]}}